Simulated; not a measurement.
{"formula": "Sc4P3", "space_group": "I-43d", "property": "electric field gradients and quadrupole couplings", "method": {"name": "r²SCAN", "program": "dft", "known_error": "In our tests on 74 crystals, 83 quadrupole couplings of various elements lay typically 10% from the measured ones, and within 25% four times in five, though small ones can be far off."}, "notes": ["The gradients are for atoms at rest. Vzz is the tensor's principal value of largest size. A coupling is the size of eQVzz/h, for the isotope's tabulated quadrupole moment Q (Stone, IAEA, INDC(NDS)-0833, 2021)."], "caution": "Some of these results are doubtful; see the notes after them.", "values": {"sites": {"Sc": {"Vzz_1e21_V_per_m2": -0.41, "asymmetry": 0.0, "Vzz_axis": "along ⟨111⟩", "isotope": "45Sc", "quadrupole_coupling_size_MHz": 2.17, "highest_NQR_line_MHz": 0.465}, "P": {"Vzz_1e21_V_per_m2": 3.05, "asymmetry": 0.0}}}, "structure": {"cell": {"a": 7.929}, "sites": [["Sc", "16c", 0.0676, 0.0676, 0.0676], ["P", "12a", 0.375, 0, 0.25]], "relaxed_in": "r²SCAN", "starting_structure": "a calculated one, made by putting other elements into a structure from the Materials Project or the Crystallography Open Database and relaxing it with the learned potential PET-OMat"}, "ground_state": {"method": "r²SCAN", "program": "dft", "energy_above_hull_meV_per_atom": 43, "magnetic_order": "none"}, "notes_on_the_results": {"notes": ["Among the atoms of Sc, Vzz lies along 4 different directions.", "At P, a coarser mesh of k-points may change the gradient by up to a quarter, or by 0.04 × 10²¹ V/m² where it is small."]}, "run_times": {"this_property": ["r²SCAN single point with electric field gradients (14 atoms, 10×10×10 k-mesh): 9 s on 16 vCPUs (AMD EPYC).", "r²SCAN single point with electric field gradients (14 atoms, 7×7×7 k-mesh): 13 s on 4 vCPUs (AMD EPYC).", "Together these used 3.3 vCPU-minutes."]}}